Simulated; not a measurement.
{"material": "amorphous SiO₂/largely crystalline HfO₂ with an oxide layer of 50% Ba and 50% Rb", "family": "dipole layers between amorphous silica and largely crystalline hafnia", "design": {"dopant": "Ba", "codopant": "Rb", "share": 50}, "added_cations_1e14_per_cm2": {"Ba": 3.63, "Rb": 3.63}, "method": "Learned potentials made this structure. NEP89 quenched the two films, and PET-MAD relaxed them, and then, with every mass set to 25 u, melted the middle of the stack at 5000 K, held it at 3200 K for 4.5 ps, cooled it to 1400 K in 9 ps and then to 100 K, and relaxed it. r²SCAN at 500 eV (PAW, Γ point, dipole correction) then relaxed it for up to 12 steps, towards 0.12 eV/Å. Atoms tagged 0 stayed where the potentials put them, and those tagged 2 moved as one body. The undoped stacks' and crystalline oxides' values were calculated beforehand in the DFT code, with the same PAW files. A threshold shift is the vacuum step of a blank, which is the same stack with a layer of HfO₂, less this stack's.", "check_against_measurements": "This method missed its check: for six elements, differences between mean shifts were 0.32 V off, where 0.25 was allowed and predicting no change gives 0.44. That supports a large change's direction, and not its size. The other quantities are unchecked. No measured shift was compared for Ba. No measured shift was compared for Rb.", "limits": "There is no silicon channel, gate metal or fixed charge, and the layer was put at the interface by hand. The potentials have no explicit long-range electrostatics. PET-MAD's energies favour large dipoles more than r²SCAN's do, so it probably exaggerates differences between layers. The slab's free faces can set its gap. The melt's height is fixed by an assumed volume for each oxide, which the added thickness mostly repeats.", "note": "This is one small glass. Its step scatters from glass to glass by 0.6 to 1.2 V, depending on the layer, so only the mean of many is a prediction. A state's shares are as the DFT code divides it among the atoms, and another division would give other shares.", "zero_of_the_shifts": "The blank only adds HfO₂ to HfO₂, which should shift nothing, yet its vacuum step lies 0.26 ± 0.05 V from that of the stack with no layer, for an unknown cause. So the zero of these shifts is unsure by about that much, and those from the blank were mostly more negative than the measured ones.", "threshold_shift_of_all_cells_V": {"mean": -1.64, "standard_error": 0.106, "cells": 126, "mean_from_the_stack_with_no_layer": -1.378}, "r2SCAN": {"vacuum_step_hafnia_less_silica_eV": -0.947, "slab_gap_eV": 4.0, "highest_filled_state_shares": {"O": 0.93, "Si": 0.0, "Hf": 0.05, "Rb": 0.01, "Ba": 0.02}, "lowest_empty_state_shares": {"O": 0.51, "Si": 0.03, "Hf": 0.08, "Rb": 0.21, "Ba": 0.17}, "threshold_shift_V": -0.914, "largest_force_left_eV_per_angstrom": 0.039, "dopants": {"Ba": {"effective_coordination_number": 5.4, "oxygen_bond_angstrom": 2.66, "share_of_its_oxygens_on_Si": 0.48, "share_of_its_oxygens_on_Hf": 0.62}, "Rb": {"effective_coordination_number": 5.33, "oxygen_bond_angstrom": 2.881, "share_of_its_oxygens_on_Si": 0.35, "share_of_its_oxygens_on_Hf": 0.7}}, "Si_O_Si_bridges": 45, "oxygens_on_one_Si": 6, "O_O_bonds": 0}, "structure_from_the_learned_potentials": {"cell_angstrom": [10.5, 10.5, 30.0], "elements": "O O O O Si O Si O O O O O Si O O Si Si Si O Si Si O O O Si O Si O O Si O O O Si O O O O O Si Si O O Si O O O O O Si Si O O O O O O Si Si O Si O O O Si Si O O Si O O Si O Hf Hf O O O O O O O O O O O O Hf O O Hf Hf O O O Hf Hf O O Hf O Hf Hf O Hf Hf Hf Hf O O Hf O Hf O O O O O O O O O O Hf O O O O Hf Hf Hf Hf O O O O Hf O Hf O O Hf O O O Rb O Rb Ba Rb Ba Ba O O O Rb O Ba", "tags": "01001111001000010100011011110001001000001110110010001011111100011010110121211222221112211222122211121112112111222212111121112122211212222221211111111111111111", "positions_angstrom": [[7.958, 3.794, 7.851], [6.009, 8.51, 10.269], [5.118, 6.359, 5.551], [9.864, 5.05, 6.3], [2.827, 9.851, 9.66], [0.884, 2.94, 10.041], [3.726, 5.097, 10.673], [6.12, 9.974, 12.351], [9.252, 0.925, 8.002], [0.346, 1.408, 5.869], [6.715, 2.045, 12.084], [6.62, 9.999, 7.865], [1.799, 3.466, 8.813], [5.679, 4.941, 7.639], [5.818, 0.955, 5.692], [10.491, 7.561, 12.392], [1.825, 1.175, 6.547], [5.732, 8.472, 11.87], [1.164, 7.209, 6.757], [4.845, 2.131, 6.242], [5.746, 4.946, 6.007], [6.552, 3.406, 9.907], [9.024, 3.067, 11.272], [1.703, 10.051, 6.552], [0.953, 1.426, 10.759], [4.28, 7.98, 12.425], [6.736, 6.024, 11.141], [7.128, 4.716, 12.038], [5.318, 7.782, 7.88], [0.31, 5.913, 7.331], [3.46, 8.271, 6.206], [2.916, 6.542, 10.513], [8.858, 8.914, 9.031], [5.643, 9.071, 8.814], [2.595, 9.144, 11.087], [2.117, 8.838, 8.631], [7.311, 4.863, 5.542], [4.976, 3.59, 5.49], [1.847, 2.175, 7.835], [2.095, 8.552, 7.032], [9.178, 7.403, 9.588], [9.785, 10.277, 15.357], [7.785, 0.333, 10.4], [9.296, 1.217, 6.372], [10.256, 9.026, 13.059], [3.226, 4.048, 9.466], [4.357, 10.012, 9.132], [9.771, 6.56, 8.357], [7.883, 6.517, 10.092], [6.4, 3.652, 8.323], [5.002, 7.804, 6.28], [8.697, 2.614, 5.796], [10.277, 7.588, 10.77], [8.28, 0.032, 5.823], [10.338, 0.348, 10.263], [8.125, 8.608, 14.694], [5.285, 5.682, 10.496], [9.042, 0.02, 9.364], [7.326, 0.548, 11.942], [1.629, 7.318, 12.674], [6.719, 10.214, 6.227], [3.318, 1.574, 5.969], [5.481, 2.404, 7.752], [1.158, 1.652, 12.306], [9.101, 9.674, 13.992], [8.514, 4.124, 6.354], [2.323, 0.836, 9.997], [6.064, 8.851, 5.603], [7.488, 3.285, 11.265], [6.679, 7.218, 12.296], [1.253, 4.799, 8.064], [2.85, 7.667, 11.661], [6.275, 2.421, 22.686], [3.82, 9.219, 20.262], [7.74, 2.419, 24.079], [10.135, 9.34, 18.309], [6.867, 3.583, 16.959], [1.022, 5.921, 22.689], [1.023, 9.426, 22.686], [1.025, 2.424, 22.696], [8.998, 9.434, 22.488], [3.786, 7.675, 24.445], [4.58, 0.614, 20.69], [10.024, 2.482, 18.68], [5.934, 6.924, 16.319], [6.592, 4.167, 24.508], [3.749, 9.436, 22.49], [0.28, 5.792, 16.699], [10.242, 4.128, 20.853], [3.785, 4.173, 24.456], [5.162, 7.67, 22.979], [7.745, 5.918, 24.078], [1.298, 0.909, 17.118], [1.348, 7.674, 24.498], [9.001, 2.422, 22.497], [5.156, 0.672, 22.978], [1.031, 3.874, 19.224], [7.195, 1.933, 19.407], [1.952, 9.66, 19.601], [10.406, 0.674, 22.981], [10.011, 0.838, 20.747], [8.958, 8.816, 16.671], [0.946, 7.867, 19.083], [6.598, 7.669, 24.504], [9.016, 6.0, 20.312], [0.696, 0.619, 18.9], [7.745, 9.423, 24.075], [8.841, 2.481, 20.36], [0.003, 5.82, 18.848], [2.676, 4.44, 20.172], [2.495, 5.921, 24.075], [6.272, 9.421, 22.689], [2.493, 2.423, 24.083], [9.032, 4.173, 24.452], [5.238, 5.718, 18.743], [1.341, 0.671, 24.507], [1.422, 4.227, 17.328], [9.078, 6.873, 16.68], [10.311, 7.58, 20.775], [4.61, 2.748, 18.581], [9.032, 0.671, 24.453], [5.054, 7.68, 20.89], [7.723, 7.043, 19.298], [4.077, 5.886, 20.382], [6.589, 0.672, 24.504], [7.29, 9.259, 17.498], [3.783, 0.674, 24.452], [1.344, 4.175, 24.51], [10.41, 7.674, 22.976], [3.784, 2.513, 20.353], [6.137, 7.542, 18.069], [10.409, 4.171, 22.984], [1.955, 2.047, 19.722], [8.999, 5.924, 22.492], [9.037, 7.675, 24.445], [3.752, 5.919, 22.492], [2.494, 9.426, 24.073], [3.75, 2.426, 22.497], [5.157, 4.168, 22.983], [5.1, 4.086, 20.882], [6.273, 5.917, 22.693], [6.342, 3.839, 18.759], [2.722, 7.286, 19.836], [1.38, 7.402, 17.09], [7.874, 4.353, 20.009], [4.034, 4.934, 16.183], [3.37, 4.473, 12.084], [2.008, 9.444, 15.173], [10.115, 2.335, 15.988], [7.739, 9.638, 20.274], [5.761, 0.791, 17.481], [0.558, 4.25, 12.447], [8.427, 0.35, 13.105], [10.299, 4.728, 15.137], [4.793, 9.046, 18.541], [3.973, 1.841, 12.073], [9.641, 6.406, 13.011], [7.694, 5.908, 14.646]]}, "structure_after_r2SCAN": {"cell_angstrom": [10.5, 10.5, 30.0], "elements": "O O O O Si O Si O O O O O Si O O Si Si Si O Si Si O O O Si O Si O O Si O O O Si O O O O O Si Si O O Si O O O O O Si Si O O O O O O Si Si O Si O O O Si Si O O Si O O Si O Hf Hf O O O O O O O O O O O O Hf O O Hf Hf O O O Hf Hf O O Hf O Hf Hf O Hf Hf Hf Hf O O Hf O Hf O O O O O O O O O O Hf O O O O Hf Hf Hf Hf O O O O Hf O Hf O O Hf O O O Rb O Rb Ba Rb Ba Ba O O O Rb O Ba", "tags": "01001111001000010100011011110001001000001110110010001011111100011010110121211222221112211222122211121112112111222212111121112122211212222221211111111111111111", "positions_angstrom": [[7.958, 3.794, 7.851], [6.021, 8.51, 10.266], [5.118, 6.359, 5.551], [9.864, 5.05, 6.3], [2.831, 9.843, 9.66], [0.89, 2.921, 10.03], [3.776, 5.092, 10.632], [6.154, 9.942, 12.373], [9.252, 0.925, 8.002], [0.346, 1.408, 5.869], [6.755, 2.016, 12.114], [6.62, 9.999, 7.865], [1.799, 3.466, 8.813], [5.679, 4.941, 7.639], [5.818, 0.955, 5.692], [10.547, 7.518, 12.322], [1.825, 1.175, 6.547], [5.77, 8.444, 11.87], [1.164, 7.209, 6.757], [4.845, 2.131, 6.242], [5.746, 4.946, 6.007], [6.563, 3.347, 9.899], [9.047, 3.007, 11.25], [1.703, 10.051, 6.552], [0.958, 1.41, 10.752], [4.312, 7.954, 12.42], [6.77, 6.001, 11.122], [7.167, 4.684, 11.996], [5.318, 7.782, 7.88], [0.31, 5.913, 7.331], [3.46, 8.271, 6.206], [2.981, 6.543, 10.462], [8.858, 8.914, 9.031], [5.643, 9.071, 8.814], [2.628, 9.131, 11.085], [2.117, 8.838, 8.631], [7.311, 4.863, 5.542], [4.976, 3.59, 5.49], [1.847, 2.175, 7.835], [2.095, 8.552, 7.032], [9.193, 7.407, 9.579], [9.93, 10.099, 15.303], [7.806, 0.315, 10.419], [9.296, 1.217, 6.372], [10.294, 8.992, 12.94], [3.238, 4.041, 9.442], [4.357, 10.012, 9.132], [9.771, 6.56, 8.357], [7.912, 6.517, 10.084], [6.4, 3.652, 8.323], [5.002, 7.804, 6.28], [8.697, 2.614, 5.796], [10.343, 7.569, 10.705], [8.28, 0.032, 5.823], [10.356, 0.328, 10.25], [8.226, 8.467, 14.626], [5.336, 5.658, 10.443], [9.049, 0.016, 9.366], [7.366, 0.518, 11.971], [1.678, 7.265, 12.628], [6.719, 10.214, 6.227], [3.318, 1.574, 5.969], [5.481, 2.404, 7.752], [1.19, 1.628, 12.295], [9.174, 9.57, 13.952], [8.514, 4.124, 6.354], [2.32, 0.824, 9.976], [6.064, 8.851, 5.603], [7.513, 3.242, 11.25], [6.703, 7.182, 12.281], [1.253, 4.799, 8.064], [2.9, 7.646, 11.631], [6.548, 2.06, 22.534], [4.08, 8.879, 20.127], [8.013, 2.057, 23.927], [10.418, 9.02, 18.156], [7.115, 3.279, 16.809], [1.295, 5.56, 22.538], [1.296, 9.064, 22.534], [1.298, 2.063, 22.544], [9.271, 9.073, 22.336], [4.06, 7.314, 24.293], [4.857, 0.267, 20.554], [10.306, 2.136, 18.504], [6.146, 6.668, 16.233], [6.866, 3.805, 24.356], [4.023, 9.074, 22.338], [0.543, 5.52, 16.574], [10.535, 3.774, 20.692], [4.058, 3.812, 24.304], [5.436, 7.308, 22.828], [8.018, 5.557, 23.926], [1.632, 0.586, 16.962], [1.621, 7.313, 24.346], [9.274, 2.061, 22.345], [5.43, 0.31, 22.826], [1.304, 3.532, 19.054], [7.491, 1.585, 19.232], [2.221, 9.324, 19.458], [10.68, 0.313, 22.829], [10.295, 0.489, 20.581], [9.177, 8.566, 16.572], [1.229, 7.547, 18.962], [6.871, 7.308, 24.352], [9.286, 5.648, 20.166], [0.986, 0.291, 18.734], [8.018, 9.062, 23.923], [9.134, 2.131, 20.199], [0.237, 5.476, 18.677], [2.961, 4.093, 19.976], [2.768, 5.56, 23.923], [6.545, 9.059, 22.538], [2.766, 2.061, 23.932], [9.305, 3.812, 24.3], [5.511, 5.364, 18.611], [1.614, 0.31, 24.355], [1.668, 3.905, 17.15], [9.364, 6.641, 16.508], [10.593, 7.221, 20.626], [4.903, 2.376, 18.434], [9.305, 0.309, 24.301], [5.336, 7.332, 20.723], [7.989, 6.692, 19.176], [4.344, 5.534, 20.242], [6.862, 0.31, 24.352], [7.538, 8.936, 17.464], [4.056, 0.313, 24.3], [1.617, 3.814, 24.358], [10.683, 7.313, 22.824], [4.058, 2.156, 20.201], [6.364, 7.228, 17.998], [10.682, 3.81, 22.832], [2.235, 1.713, 19.555], [9.272, 5.563, 22.34], [9.31, 7.314, 24.294], [4.025, 5.558, 22.34], [2.767, 9.065, 23.922], [4.023, 2.065, 22.346], [5.43, 3.806, 22.831], [5.374, 3.73, 20.731], [6.547, 5.556, 22.541], [6.623, 3.488, 18.627], [2.987, 6.947, 19.719], [1.699, 7.071, 16.963], [8.156, 3.998, 19.869], [4.28, 4.616, 16.127], [3.445, 4.472, 12.047], [2.248, 9.146, 15.103], [10.496, 2.093, 15.794], [8.013, 9.315, 20.14], [6.04, 0.467, 17.266], [0.642, 4.241, 12.411], [8.455, 0.292, 13.145], [10.539, 4.521, 14.969], [5.023, 8.741, 18.397], [4.02, 1.829, 11.946], [9.699, 6.357, 12.926], [7.861, 5.694, 14.584]]}, "run_times": ["melt and quench of 2 cells with the learned potential PET-MAD, 64 runs (158 atoms): 2,030 to 7,822 s each on 4 vCPUs (AMD EPYC, Intel Xeon).", "r²SCAN relaxation, 126 runs (158 atoms): 132 to 1,208 s each on 16 vCPUs (AMD EPYC, Intel Xeon).", "HSE06 single point, 4 runs (158 atoms): 403 to 913 s each on 16 vCPUs (AMD EPYC, Intel Xeon)."]}